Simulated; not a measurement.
{"formula": "LuCo3B2", "space_group": "P6/mmm", "property": "sound speeds, the Debye temperature, and rough estimates of the thermal conductivity", "method": {"name": "Christoffel's equation for sound, starting from the crystal as relaxed in rVV10", "program": "VASP 6.6.1", "run_in": "rVV10", "by_quantity": ["Debye temperature, longitudinal speed of sound, transverse speed of sound: rVV10, from the elastic constants"], "in_general": "The elastic constants, from strained cells in the ground state's own method, give the speeds and the Debye temperature. Cahill's model gives the conductivity of a glass, and Slack's formula a rough one for the crystal, with no scattering calculated and the anharmonicity guessed from Poisson's ratio. In our test on 51 measured crystals, with r²SCAN's elastic constants, Slack's was typically off by a factor of 2.6, either way. The ground state's own program gives the stresses. Our own scripts fit the elastic constants to them, and apply the published formulas."}, "values": {"longitudinal_sound_speed_of_a_polycrystal_in_km/s": 6.33, "shear_sound_speed_of_a_polycrystal_in_km/s": 3.65, "Debye_mean_of_the_sound_speeds_in_km/s": 4.05, "highest_sound_speed_in_any_direction_in_km/s": 6.45, "lowest_sound_speed_in_any_direction_in_km/s": 3.27, "acoustic_impedance_of_a_polycrystal_in_MRayl": 60.6, "Debye_temperature_from_the_elastic_constants_in_K": 545, "least_lattice_thermal_conductivity_at_300_K_by_Cahill's_model_in_W/(m_K)": 1.28, "lattice_thermal_conductivity_at_300_K_by_Slack's_formula_in_W/(m_K)": null}, "structure": {"cell": {"a": 4.966, "c": 3.031}, "sites": [["Lu", "1a", 0, 0, 0], ["Co", "3g", 0.5, 0, 0.5], ["B", "2c", "1/3", "2/3", 0]], "relaxed_in": "rVV10", "starting_structure": "a measured one from the Crystallography Open Database"}, "notes_on_the_results": {"notes": ["Sound, from the elastic constants by VASP's rVV10: in a polycrystal 6.33 km/s lengthwise and 3.65 in shear, from a bulk modulus of 214 GPa, a shear modulus of 128 GPa and a density of 9.58 g/cm³. Its acoustic impedance is 60.6 MRayl.", "The three waves' speeds in km/s are 6.38, 3.88 and 3.76 along a; 5.87, 3.76 and 3.76 along c. Over all directions they range from 3.27 to 6.45.", "Debye temperature: 545 K, from a mean speed of 4.05 km/s, which is over the single crystal's directions and weights the slowest waves most.", "Cahill's model gives 1.28 W/(m K) at 300 K for the conductivity that its lattice would have as a glass, which is roughly the least that it could have.", "In rVV10 it is a metal, whose electrons carry and scatter heat, so Slack's estimate is left out."]}, "run_times": {"this_calculation": ["The learned potential PET-OMat, finite-difference Hessian to precondition DFT's relaxation, 4 runs (6 atoms): 1 to 11 s each on 4 vCPUs (Intel Xeon), summing to 21 s.", "VASP, rVV10 relaxation in a fixed cell for the elastic constants, 4 runs (6 atoms, 4,312 k-points): from 2.2 min (1 step) to 31 min (3 steps) on 16 vCPUs, summing to 64 min.", "Together these used 17 vCPU-hours."]}}